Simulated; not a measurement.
{"formula": "C11H8FNO", "space_group": "P-1", "property": "spin–orbit splittings at the band edges", "method": {"name": "r²SCAN with spin–orbit coupling", "program": "dft", "known_error": "In our tests on 11 semiconductors with no atom heavier than tellurium, r²SCAN's split-off energies were typically 5% under the measured ones (in Carrier and Wei, arXiv:cond-mat/0403409), while its gaps are usually too narrow, and its spin splittings have had only one test against measurement (Sakano et al., arXiv:1205.3005)."}, "notes": ["The bands, and so the gap, were made self-consistent with spin–orbit coupling, with no atom moved.", "The crystal has an inversion, which with time reversal keeps every level twofold, so no band's spins are split.", "Coordinates of k are in the reciprocal axes of the conventional cell.", "The remaining notes are on the crystal's structure and ground state.", "In a crystal of molecules, the gap in r²SCAN+rVV10 was typically 35 to 45% narrower than by G₀W₀ in our tests."], "structure": {"cell": {"a": 3.699, "b": 10.634, "c": 10.818, "alpha": 100.02, "beta": 95.02, "gamma": 99.68}, "sites": [["C", "2i", 0.0194, 0.3723, 0.3689], ["C", "2i", 0.0597, 0.8101, 0.5303], ["C", "2i", 0.0905, 0.3193, 0.4748], ["C", "2i", 0.126, 0.8272, 0.0158], ["C", "2i", 0.1414, 0.8458, 0.1474], ["C", "2i", 0.1913, 0.7037, 0.7403], ["C", "2i", 0.2763, 0.888, 0.6354], ["C", "2i", 0.244, 0.7101, 0.9743], ["C", "2i", 0.2691, 0.6412, 0.85], ["C", "2i", 0.268, 0.74, 0.1836], ["C", "2i", 0.3376, 0.8338, 0.7413], ["H", "2i", 0.0314, 0.8889, 0.9557], ["H", "2i", 0.0575, 0.9237, 0.2096], ["H", "2i", 0.1332, 0.4729, 0.3685], ["H", "2i", 0.2575, 0.3759, 0.56], ["H", "2i", 0.3182, 0.7169, 0.276], ["H", "2i", 0.393, 0.988, 0.6338], ["H", "2i", 0.4342, 0.578, 0.0831], ["H", "2i", 0.5071, 0.8931, 0.8246], ["O", "2i", 0.3486, 0.531, 0.8311], ["N", "2i", 0.325, 0.6596, 0.0798], ["F", "2i", 0.0086, 0.1373, 0.5725]], "relaxed_in": "r²SCAN+rVV10", "starting_structure": "a measured one from the Crystallography Open Database"}, "values": {"r²SCAN_gap_without_the_coupling_eV": 2.74, "r²SCAN_gap_with_the_coupling_eV": 2.74, "valence_top_at": "Γ", "conduction_bottom_at": "near k = (0.46, −0.62, 0.29)", "valence_spin_splitting_meV": 0, "valence_spin_splitting_coefficient_α_eV_Å": 0, "conduction_spin_splitting_meV": 0, "conduction_spin_splitting_coefficient_α_eV_Å": 0}, "ground_state": {"method": "r²SCAN+rVV10", "program": "dft", "energy_above_hull_meV_per_atom": 262, "magnetic_order": "none"}, "notes_on_the_results": {"notes": ["Without the coupling, neither edge is a threefold level that lies clear of the other bands, so no split-off energy is given.", "The remaining notes are on the crystal's structure and ground state.", "Its volume ends 9% smaller than in the measured structure from which it began. The calculation leaves out thermal and zero-point expansion."]}, "run_times": {"this_property": ["r²SCAN single point, 2 runs (44 atoms): 7 s (24 k-points) and 16 s (108 k-points) on 16 vCPUs (AMD EPYC).", "r²SCAN single point with band energies, 2 runs (44 atoms, 24 k-points): 12 s (bands at 45 k-points) and 17 s (bands at 99 k-points) on 16 vCPUs (AMD EPYC).", "r²SCAN+SOC single point with band energies (44 atoms, 24 k-points, with a search for the band edges over many further k-points): 20 s on 16 vCPUs (AMD EPYC).", "Together these used 19 vCPU-minutes."]}}